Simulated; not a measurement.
{"formula": "RbYCdCl6", "space_group": "P-31c", "property": "relaxed structure and formation energy", "method": {"name": "r²SCAN+rVV10", "program": "dft"}, "notes": ["A learned potential took the relaxation's first steps, and DFT finished it. No distortion of lower symmetry was looked for, except any that an order of spins or orbitals brings, so the crystal may be unstable against one.", "The hull is built from a list of measured and predicted phases of these elements, in the same method. Most of those were relaxed by a learned potential and then loosely by DFT, which in a few left the potential's cell as it was.", "In our tests the cohesive energies of 22 transition metals missed by 0.4 eV per atom on average, and a compound carries its elements' errors in proportion.", "Our list of phases has no other structure of this formula, so none was compared.", "The gap of a halide in r²SCAN+rVV10 is typically 25 to 35% too narrow, by our tests."], "values": {"formation_energy_eV_per_atom": -2.199, "energy_above_hull_meV_per_atom": 32, "cohesive_energy_eV_per_atom": 3.8, "band_gap_eV": 4.89, "gap_is_direct": true, "least_direct_gap_eV": 4.89, "density_g_per_cm3": 2.92, "volume_Å3_per_atom": 31.53, "magnetic_order": "none", "dimensions_of_bonding": 3, "is_polar": false, "nearest_neighbours_Å": {"Cd–Cl": 2.63, "Y–Cl": 2.64, "Rb–Cl": 3.24}, "neighbours": {"Rb": "6 Cl at 3.24 Å [RbCl₆ octahedron]", "Y": "6 Cl at 2.64 Å [YCl₆ octahedron, angles 82 to 98°]", "Cd": "6 Cl at 2.63 Å [CdCl₆ octahedron, angles 83 to 98°]", "Cl": "1 Cd at 2.63 Å, 1 Y at 2.64 Å and 1 Rb at 3.24 Å"}, "shortest_distances_of_other_pairs_Å": {"Y–Cd": 3.96}, "lowest_mixture_of_other_formulas": [{"formula": "RbY2Cl7", "space_group": "Pnma", "share_of_atoms": 0.556, "formation_energy_eV_per_atom": -2.672, "structure_is_from": "the Materials Project"}, {"formula": "RbCdCl3", "space_group": "Pnma", "share_of_atoms": 0.278, "formation_energy_eV_per_atom": -1.829, "structure_is_from": "the Materials Project"}, {"formula": "CdCl2", "space_group": "R-3m", "share_of_atoms": 0.167, "formation_energy_eV_per_atom": -1.429, "structure_is_from": "the Materials Project"}], "energy_above_that_mixture_meV_per_atom": 32}, "structure": {"cell": {"a": 6.864, "c": 13.908}, "sites": [["Rb", "2b", 0, 0, 0], ["Y", "2c", "1/3", "2/3", 0.25], ["Cd", "2d", "2/3", "1/3", 0.25], ["Cl", "12i", -0.001, 0.375, 0.1408]], "relaxed_in": "r²SCAN+rVV10", "before_relaxation": {"source": "a calculated one from the Alexandria database", "space_group": "P-31c", "cell": {"a": 6.976, "c": 14.516}, "sites": [["Rb", "2b", 0, 0, 0], ["Y", "2c", "1/3", "2/3", 0.25], ["Cd", "2d", "2/3", "1/3", 0.25], ["Cl", "12i", 0.001, 0.3776, 0.1447]]}}, "notes_on_the_results": {"notes": ["Through its 6 Cl, Y shares edges with 3 Cd. Through its 6 Cl, Cd shares edges with 3 Y. That count leaves out Rb.", "The formation energy is relative to bcc Rb, hcp Y (ferromagnetic in r²SCAN+rVV10, unlike the real metal; the moments lower that metal by about 40 meV per Y atom), hcp Cd and Cl₂ molecules.", "No moments survive from a start with parallel spins.", "The band gap is direct, at Γ."], "on_the_method": {"known_error": "On compounds with a large volume per atom in our tests, it missed measured formation enthalpies by 0.06 eV per atom and volumes by 1.7% on average. Its competing phases and elements may have used any of our builds. Put on one zero, their energies agreed within 0.13 meV per atom in nine of ten, but about one magnetic run in fifty ended in another state."}}, "run_times": {"relaxation_and_ground_state": ["The learned potential PET-MAD, first guess at the structure, which DFT may not use (18 atoms): 11 s on 4 vCPUs (Intel Xeon).", "r²SCAN+rVV10 single point, 2 runs (18 atoms): 6 s (32 k-points, spin-polarised) and 9 s (75 k-points) on 16 vCPUs.", "r²SCAN+rVV10 relaxation (18 atoms, 32 k-points, 7 steps): 21 s on 16 vCPUs (Intel Xeon).", "r²SCAN+rVV10 single point with band energies (18 atoms, 32 k-points, bands at 28 k-points): 16 s on 16 vCPUs (Intel Xeon).", "r²SCAN+rVV10 single point with band energies (18 atoms, 32 k-points, bands at 3 k-points): 21 s on 4 vCPUs (Intel Xeon).", "Together these used 16 vCPU-minutes."]}}